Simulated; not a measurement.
{"formula": "AlN", "space_group": "P6_3mc", "property": "the elastic constants, and the bulk, shear and Young's moduli, in a hybrid", "method": {"name": "small strains in a hybrid, starting from the crystal as relaxed in HSEsol", "program": "dft", "run_in": "HSEsol", "as_run": ["The DFT code strained the relaxed crystal in HSEsol. Its stresses are corrected for a coarse k-mesh by runs of r²SCAN."], "in_general": "The crystal is strained slightly along each independent direction, in the hybrid that relaxed it and its own magnetic order. Each cell's atoms are relaxed on a coarse k-mesh, and r²SCAN's change of stress on a fine one corrects for that, except in a magnetic or correlated insulator, or where a strain nearly closes r²SCAN's gap. The moduli are Hill's means at 0 K. The DFT code relaxes the crystal and each strained cell's atoms, and gives the stresses. Our own scripts combine them and fit the constants."}, "notes": ["The DFT code strained the relaxed crystal in HSEsol. Its stresses are corrected for a coarse k-mesh by runs of r²SCAN."], "structure": {"cell": {"a": 3.094, "c": 4.945}, "sites": [["Al", "2b", "1/3", "2/3", 0], ["N", "2b", "1/3", "2/3", 0.3824]], "relaxed_in": "HSEsol", "starting_structure": "a measured one from the Crystallography Open Database"}, "values": {"bulk_modulus_in_GPa": 217, "shear_modulus_in_GPa": 131, "Young's_modulus_in_GPa": 327}, "notes_on_the_results": {"notes": ["Elastic constants in GPa (atoms relaxed under strains of about 1%, x along a and y in the plane of a and b): C₁₁ = 413, C₁₂ = 147, C₁₃ = 115, C₃₃ = 382, C₄₄ = 123.", "A polycrystal, by Hill's mean: bulk modulus 217 GPa, shear modulus 131 GPa, Young's modulus 327 GPa, Poisson's ratio 0.25.", "Held at the hybrid's lattice and not its own, and with its atoms relaxed, r²SCAN gives a bulk modulus of 223 GPa and a shear modulus of 133 GPa."]}, "run_times": {"this_calculation": ["r²SCAN relaxation in a fixed cell for the elastic constants, 5 runs (4 atoms, 600 k-points): from 6 s (3 steps) to 15 s (4 steps) on 4 vCPUs (AMD EPYC), summing to 47 s.", "HSEsol relaxation in a fixed cell for the elastic constants, 4 runs (4 atoms, 100 k-points, 3 steps): 6 to 18 s each on 16 vCPUs, summing to 44 s.", "r²SCAN single point for the elastic constants, 8 runs (4 atoms): from 1 s (100 k-points) to 2 s (600 k-points) on 4 vCPUs (AMD EPYC), summing to 10 s.", "Together these used 16 vCPU-minutes."]}}